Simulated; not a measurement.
{"formula": "Ti7TaC8", "space_group": "Fm-3m", "property": "dilute substitutional solute", "of": {"solute": "Fe"}, "method": {"name": "r²SCAN supercell, relaxed in a fixed cell and corrected for its strain", "program": "dft", "known_error": "In pure non-magnetic metals, plain r²SCAN missed 22 measured heats of solution by 0.13 eV on average and up to 0.5, 32 changes of volume by 0.6 Å³ and up to 3.8, with transition metals' the worst, and 18 bindings with a vacancy by 0.07 eV and up to 0.2, and all three heats at saturation were 0.3 to 0.7 eV too high; no compound was checked."}, "notes": ["One atom of Fe took the place of one of Ta or Ti or C in a supercell of 96 atoms that repeats every 10.6 Å, and the atoms were relaxed in the fixed cell. Each of five unlike sites was calculated.", "No site between the atoms was calculated. Each relaxation kept its starting symmetry, so a lower form with less would have been missed. Zero-point motion and the entropy of vibrations are left out.", "An element's sites are numbered in the order in which the structure lists them.", "The values leave out spin–orbit coupling."], "caution": "Some of these results are doubtful; see the notes after them.", "structure": {"cell": {"a": 8.693}, "sites": [["Ti", "4a", 0, 0, 0], ["Ti", "24d", 0, 0.25, 0.25], ["Ta", "4b", 0.5, 0.5, 0.5], ["C", "8c", 0.25, 0.25, 0.25], ["C", "24e", 0.2489, 0, 0]], "relaxed_in": "r²SCAN", "starting_structure": "an ordered model of a disordered alloy, made by putting other elements into a structure from the Materials Project or the Crystallography Open Database and relaxing it with the learned potential PET-OMat"}, "values": {"replaces": "Ta", "heat_of_solution_from_its_element_eV": 2.07, "chemical_potential_of_the_replaced_atom_for_that_heat_from_its_element_eV": -1.95, "heat_of_solution_at_saturation_eV": 2.07, "change_of_volume_Å3_per_solute_atom": -5.2, "solute_moment_μB": 2.2}, "ground_state": {"method": "r²SCAN", "program": "dft", "energy_above_hull_meV_per_atom": 0, "magnetic_order": "none"}, "notes_on_the_results": {"notes": ["Its heat of solution on Ta is 2.07 eV, counted from ferromagnetic bcc Fe (space group Im-3m). That is for the growth of the host that favours the solute most, with a chemical potential, counted from the element at 0 K, of −1.95 eV for Ta, in equilibrium with elemental C and solid TiC from the Materials Project. It would be 2.27 eV on Ti2, 2.34 eV on Ti1, 3.78 eV on C2 and 3.93 eV on C1, in the growth that favours each. So those differences aren't site preferences. In a growth in which the host is poorest in Ta, the Fe prefers the site of Ta to that of Ti2 by 0.21 eV. In a growth in which the host is poorest in Ti, the Fe prefers the site of Ta to that of Ti2 by 0.11 eV. In a growth in which the host is poorest in C, the Fe prefers the site of Ta to that of Ti2 by 0.11 eV. None of the compounds of Fe that were calculated would form first in that growth, so the heat at saturation is the same. The higher that is, the less dissolves. r²SCAN puts the magnetic metal Fe too low in energy beside many of its compounds, so a heat that is counted from it may be some tenths of an eV too high, above all where the solute loses its moment.", "Relaxing moves the nearest atoms: 6 C by 0.05 Å inwards on average. By the cell's stress and the host's bulk modulus, each atom of Fe would shrink the crystal by 5.2 Å³, or 51% of a mean atom's volume. For the fixed cell's strain, 0.02 eV has been taken off its energy there. The Fe has a moment of 2.21 μB. A real solute's may fluctuate or be screened, which this calculation can't show, and its size and heat depend on it. The cell has a net moment of 2.26 μB, along the solute's."]}, "run_times": {"this_property": ["Choice of a supercell: 1 s on 16 vCPUs (AMD EPYC).", "r²SCAN single point (16 atoms, 960 k-points): 2.0 min on 4 vCPUs (AMD EPYC 9R45).", "r²SCAN single point, 11 runs: from 51 s (16 atoms, 960 k-points) to 12 min (96 atoms, 160 k-points, spin-polarised) on 16 vCPUs (AMD EPYC), summing to 45 min.", "r²SCAN single point (96 atoms, 160 k-points, spin-polarised): 9.8 min on 32 vCPUs (AMD EPYC).", "r²SCAN relaxation in a fixed cell, 15 runs (96 atoms, 3×3×3 k-mesh): from 47 s (4 steps) to 5.1 min (spin-polarised, 6 steps) on 16 vCPUs (AMD EPYC), summing to 31 min.", "Together these used 26 vCPU-hours.", "Its runs, timed or not, include those on the perfect crystal, but not any shared ones behind its elements' energies and its competing phases."]}}